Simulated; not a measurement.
{"formula": "NaRh2GeAs", "space_group": "I4mm", "property": "relaxed structure and formation energy", "method": {"name": "r²SCAN", "program": "dft", "known_error": "On compounds other than oxides and halides in our tests, it missed measured formation enthalpies by 0.06 eV per atom and volumes by 1.6% on average. Its competing phases and elements may have used any of our builds. Put on one zero, their energies agreed within 0.13 meV per atom in nine of ten, but about one magnetic run in fifty ended in another state."}, "notes": ["A learned potential took the relaxation's first steps, and DFT finished it. No distortion of lower symmetry was looked for, except any that an order of spins or orbitals brings, so the crystal may be unstable against one.", "The hull is built from a list of measured and predicted phases of these elements, in the same method. Most of those were relaxed by a learned potential and then loosely by DFT, which in a few left the potential's cell as it was.", "In our tests the cohesive energies of 22 transition metals missed by 0.4 eV per atom on average, and a compound carries its elements' errors in proportion.", "The states at the Fermi level are averaged over about 0.1 eV.", "Our list of phases has no other structure of this formula, so none was compared."], "structure": {"cell": {"a": 4.083, "c": 10.589}, "sites": [["Na", "2a", 0, 0, 0], ["Rh", "4b", 0, 0.5, 0.2492], ["Ge", "2a", 0, 0, 0.374], ["As", "2a", 0, 0, 0.6259]], "relaxed_in": "r²SCAN", "before_relaxation": {"source": "a calculated one from the Open Quantum Materials Database", "space_group": "I4mm", "cell": {"a": 4.139, "c": 10.653}, "sites": [["Na", "2a", 0, 0, 0], ["Rh", "4b", 0, 0.5, 0.2495], ["Ge", "2a", 0, 0, 0.3745], ["As", "2a", 0, 0, 0.6264]]}}, "values": {"formation_energy_eV_per_atom": -0.602, "energy_above_hull_meV_per_atom": 0, "cohesive_energy_eV_per_atom": 4.34, "band_gap_eV": 0.0, "states_at_fermi_level_per_eV_per_atom": 0.26, "unenhanced_sommerfeld_coefficient_mJ_per_K2_per_mol_of_atoms": 0.62, "density_g_per_cm3": 7.08, "volume_Å3_per_atom": 17.65, "magnetic_order": "none", "dimensions_of_bonding": 3, "is_polar": true, "nearest_neighbours_Å": {"Rh–As": 2.42, "Rh–Ge": 2.43, "Na–As": 3.18}, "neighbours": {"Na": "4 As at 3.18 Å and 4 Ge at 3.18 Å", "Rh": "2 As at 2.42 Å, 2 Ge at 2.43 Å and 4 Rh at 2.89 Å", "Ge": "4 Rh at 2.43 Å, 1 As at 2.67 Å and 4 Na at 3.18 Å", "As": "4 Rh at 2.42 Å, 1 Ge at 2.67 Å and 4 Na at 3.18 Å"}, "shortest_distances_of_other_pairs_Å": {"Na–Rh": 3.34}, "lowest_mixture_of_other_formulas": [{"formula": "NaRh2As2", "space_group": "I4/mmm", "share_of_atoms": 0.5, "formation_energy_eV_per_atom": -0.616, "structure_is_by_analogy": true}, {"formula": "NaRh2Ge2", "space_group": "I4/mmm", "share_of_atoms": 0.5, "formation_energy_eV_per_atom": -0.549, "structure_is_from": "OQMD"}], "energy_above_that_mixture_meV_per_atom": -19}, "notes_on_the_results": {"notes": ["Through its 4 As, Na shares edges with 4 Na, and corners with 4 Na (Na–As–Na 130°). That count leaves out Rh and Ge.", "The formation energy is relative to bcc Na, fcc Rh, diamond Ge and black As (not its usual form).", "The relaxed crystal is itself among the listed phases, one from OQMD.", "No lower state came from starting with parallel spins.", "Its electrons could fill whole bands, but these overlap the next by at least 1.85 eV."]}, "run_times": {"relaxation_and_ground_state": ["The learned potential PET-MAD, first guess at the structure, which DFT may not use (5 atoms): 17 s on 4 vCPUs (Intel Xeon).", "r²SCAN single point, 5 runs (5 atoms): from 10 s (400 k-points, light settings) to 26 s (972 k-points) on 4 vCPUs (Intel Xeon), summing to 88 s.", "r²SCAN relaxation, 2 runs (5 atoms): 22 s (512 k-points, 6 steps) and 47 s (972 k-points, 5 steps) on 4 vCPUs (Intel Xeon).", "r²SCAN single point with band energies (5 atoms, 512 k-points, bands at 210 k-points): 24 s on 4 vCPUs (Intel Xeon).", "Together these used 13 vCPU-minutes."]}}